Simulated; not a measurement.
{"material": "amorphous Sc₂O₃", "defect": "Cl in place of O", "method": "These results are calculated by density functional theory, in the hybrid HSE06 unless a key names another functional. The film is modelled by 6 periodic cells, with no surface, which were chosen from 11 for a low energy and a wide gap. First the learned potential PET-MAD-S 1.6 quenched them from the melt at about 300 K/ps, with springs to keep hot anions from pairing. r²SCAN then aged each by keeping whichever of over 100 local disturbances lowered it, and r²SCAN+rVV10 relaxed it to zero stress. Plain r²SCAN then relaxed its atoms once more. Each site is a random O atom of a cell. The film only relaxes about the defect, and isn't melted or annealed with it, so an impurity that was there during growth may be bonded otherwise. Our plane-wave PAW DFT code relaxed each charge at fixed volume and spin, first in r²SCAN (500 eV) from distorted starts and from the neighbouring charges' structures, and then in HSE06 (450 eV) from the best of those, at Γ. Spin–orbit coupling and zero-point motion are left out. Charged cells have Kumagai and Oba's correction, and vertical levels that of Gake et al., both in our own code, with the film's dielectric constants from perturbation theory in r²SCAN, at Γ in one to three of its cells.", "known_error": "In our tests, mostly on vacancies, H and main-group guests in oxides and nitrides, a site's thermodynamic level in HSE06 moved by 0.05 eV in VASP at the same structures (root mean square), by 0.2 in a cell four times as large, and by 0.2 with 60% more starts, which moved a mean of six sites by 0.1. Most hardly moved, and a few by 1 eV or more. Those starts moved HSE06's vertical levels by 0.4 eV, and formation energies in both HSE06 and r²SCAN by 0.2, apart from two sites in Si₃N₄. Where we compared them, HSE06's gaps of such cells lay from about 1.5 eV under measured ones (SiO₂ and AlN) to about 1 over (Nb₂O₅), so whether a level near an edge is in a real film's gap isn't settled.", "check_against_measurements": "In HSE06, eleven vertical levels in amorphous oxides were 0.9 eV from measured absorption, photoemission and detrapping energies (root mean square), which misses our bar of 0.6, though an absorption also has the attraction that these leave out. The error in a change was 1.2 eV, against 2.1 for predicting none. HSE06's thermodynamic levels in two silicate glasses failed against redox potentials in melts: under 80% of pairs were in order, and changes were worse than predicting none. A melt compensates each charge and these cells don't, and the errors follow the defect's charge, by about 1 eV for each unit.", "definitions": "A level is the Fermi level at which two relaxed charges are equal in energy, whatever barrier lies between them. A vertical level keeps the atoms of its first charge, and has no attraction between electron and hole. Each method's edges are its own highest filled and lowest empty levels of the same cell with nothing added. They can be tail states, and they and the film's own traps can lie on the miscoordinated atoms that a fast quench leaves. U is the level at which a charge gains an electron less that at which it loses one. It is given only at sites where every carrier is on or beside the defect, so its mean needn't be the difference of the mean levels. A carrier counts as spread if under about half of it lies in a sphere of 15 atoms' volume. So small a cell can't hold a shallow, hydrogen-like state. A state with no unpaired electron is spin-restricted. Each method has its own state of each charge, which is the lowest that it found, except that one with a spread carrier has to be 0.7 eV lower to count, and one with a carrier trapped elsewhere 0.5 eV. Charges that weren't tried can be lower, as the film itself can trap further carriers. A bond is any contact within 0.45 Å of the covalent radii's sum that no third atom bridges at over 80°. Formation energies have the Fermi level at the method's own valence edge, and exchange atoms with Cl₂ molecules and O₂ molecules. They leave out what the glass itself gained, where undoing the defect shows a gain. An atom's spin or share is that in its Voronoi cell.", "charges_tried": ["+1", "0", "−1"], "site": "1 of 6", "place_angstrom": [2.51, 6.45, 1.64], "bonds_of_the_O_that_was_there_in_r2scan": "Sc at 2.02, Sc at 2.05, Sc at 2.12, Sc at 2.20 Å", "the_host_cells_atoms_by_number_of_bonds_in_r2scan": {"O": {"3": 4, "4": 51, "5": 8}, "Sc": {"5": 5, "6": 28, "7": 9}}, "structure_before_relaxing_made_from_the_r2scan_host": {"lattice_angstrom": [[10.587, -0.174, -0.213], [-0.176, 10.63, -0.289], [-0.214, -0.291, 10.99]], "positions_angstrom": {"O1": [7.48, 3.01, 3.2], "O2": [3.32, 0.96, 7.5], "O3": [-0.55, 3.0, 2.89], "O4": [5.88, 6.0, 7.72], "O5": [9.11, 4.94, 4.16], "O6": [10.63, 7.21, -0.68], "O7": [1.96, 3.74, 3.18], "O8": [6.01, 0.62, 4.4], "O9": [0.87, 6.06, 4.44], "O10": [5.99, 0.37, 7.21], "O11": [0.23, 1.88, 7.98], "O12": [7.01, 1.21, 1.12], "O13": [8.42, 7.66, 8.18], "O14": [2.43, 4.16, 0.59], "O15": [3.97, 6.04, 3.98], "O16": [9.09, 2.67, 5.72], "O17": [1.48, 0.94, 2.59], "O18": [4.4, 0.67, 1.98], "O19": [3.49, 9.2, 10.51], "O20": [4.55, 3.31, 3.71], "O21": [0.5, -0.66, 5.64], "O22": [2.6, 6.56, 9.96], "O23": [5.33, 4.01, 9.64], "O24": [2.89, 8.97, 2.22], "O25": [9.31, 7.38, 5.75], "O26": [5.19, 6.77, 10.14], "O27": [-0.22, 4.79, 1.1], "O28": [3.44, 3.02, 5.84], "O29": [7.9, 5.2, 9.62], "O30": [2.44, 8.06, 5.37], "O31": [6.29, 8.31, 6.71], "O32": [7.9, 6.44, 2.11], "O33": [9.21, 9.9, 1.28], "O34": [9.3, -0.58, 9.27], "O35": [10.46, 4.31, 9.16], "O36": [7.63, 8.29, 3.86], "O37": [5.74, 8.94, 1.67], "O38": [5.2, 6.13, 1.6], "O39": [1.0, 9.9, 7.99], "O40": [2.87, 3.74, 8.76], "O41": [10.04, 1.95, 0.08], "O42": [3.47, 8.77, 7.67], "O43": [2.17, 1.66, -0.06], "O44": [3.41, 0.31, 4.92], "O45": [8.41, 10.31, 6.4], "O46": [7.67, 4.02, 0.64], "O47": [0.85, 4.42, 6.59], "O48": [7.68, 2.36, 9.05], "O49": [4.76, 1.13, 10.14], "O50": [6.19, 9.74, 9.3], "O51": [3.43, 5.86, 6.79], "O52": [4.94, 3.3, 1.1], "O53": [5.1, 8.5, 4.46], "O54": [0.17, 8.19, 3.0], "O55": [0.59, 7.31, 7.88], "O56": [0.76, 9.56, 10.6], "O57": [7.57, 7.7, 10.86], "O58": [9.23, 0.4, 3.84], "O59": [1.06, 2.11, 5.28], "O60": [6.05, 3.31, 6.33], "O61": [6.46, 5.66, 4.92], "O62": [8.41, 4.9, 7.05], "Sc63": [0.43, 0.69, 9.72], "Sc64": [6.79, 9.69, 5.19], "Sc65": [2.12, 2.69, 7.25], "Sc66": [1.84, 8.38, 9.21], "Sc67": [9.62, 8.96, -0.51], "Sc68": [0.35, 4.0, 4.53], "Sc69": [4.34, 7.64, 6.19], "Sc70": [6.87, 6.0, 0.25], "Sc71": [2.42, 10.6, 0.84], "Sc72": [9.07, 3.46, 10.37], "Sc73": [7.63, 3.8, 5.05], "Sc74": [2.07, 7.37, 3.38], "Sc75": [7.68, 0.33, 8.44], "Sc76": [1.48, 6.38, 6.34], "Sc77": [4.59, -0.18, 8.61], "Sc78": [3.7, 4.7, 2.22], "Sc79": [9.48, 6.92, 3.88], "Sc80": [7.75, 8.57, 1.82], "Sc81": [3.38, 2.72, 10.42], "Sc82": [9.91, 3.48, 7.35], "Sc83": [4.92, 1.54, 5.99], "Sc84": [3.99, 7.6, 0.64], "Sc85": [2.63, 2.05, 4.07], "Sc86": [4.37, 9.93, 3.23], "Sc87": [5.88, 6.88, 3.39], "Sc88": [9.96, 0.89, 5.66], "Sc89": [6.76, 4.19, 8.17], "Sc90": [5.75, 2.14, 2.66], "Sc91": [8.86, 1.32, 2.06], "Sc92": [9.84, 8.84, 7.05], "Sc93": [1.0, 2.92, 1.47], "Sc94": [9.56, 6.1, 8.72], "Sc95": [1.3, 5.83, 0.1], "Sc96": [4.56, 4.62, 5.35], "Sc97": [8.75, 4.43, 2.25], "Sc98": [5.46, 10.43, 0.2], "Sc99": [2.15, 9.95, 6.21], "Sc100": [6.19, 2.47, 10.73], "Sc101": [4.03, 5.48, 8.83], "Sc102": [7.51, 6.69, 6.39], "Sc103": [6.52, 7.75, 8.96], "Sc104": [0.09, 10.14, 3.21], "Cl105": [2.51, 6.45, 1.64]}}, "gap_in_hse06_ev": 5.59, "gap_in_r2scan_ev": 4.3, "levels": [{"charges": "+1/0", "above_valence_edge_in_hse06_ev": 4.84, "below_conduction_edge_in_hse06_ev": 0.75, "above_valence_edge_in_r2scan_ev": 3.9, "notes_on_hse06": ["Here a carrier lies mainly on the film's atoms beyond the defect's first neighbours at charge 0, in a trap that the film has anyway or that the defect made."]}, {"charges": "0/−1", "above_valence_edge_in_hse06_ev": 5.05, "below_conduction_edge_in_hse06_ev": 0.54, "above_valence_edge_in_r2scan_ev": 4.19, "notes_on_hse06": ["Here a carrier lies mainly on the film's atoms beyond the defect's first neighbours at charge 0, in a trap that the film has anyway or that the defect made."]}], "states_in_hse06": [{"charge": "+1", "unpaired_electrons": 0, "lowest_of_the_charges_tried_at_fermi_levels": "below 4.84 eV", "formation_energy_in_hse06_ev": -0.26, "formation_energy_in_r2scan_ev": 0.5, "correction_included_in_hse06_ev": 0.15, "bonds_of_the_added_Cl": "Sc at 2.42, Sc at 2.47, Sc at 2.57, Sc at 3.00 Å", "unpaired_electrons_tried_in_either_method": [0], "starts": {"HSE06": 1, "r²SCAN": 9}, "largest_force_ev_per_angstrom": 0.033, "relaxed_positions_of_atoms_that_moved_over_0.15_angstrom": {"O1": [7.39, 3.17, 3.23], "O6": [10.76, 7.2, -0.92], "O9": [0.96, 6.27, 4.47], "O15": [3.93, 5.9, 3.88], "O16": [8.89, 2.53, 5.78], "O19": [3.44, 9.15, 10.67], "O23": [5.26, 3.86, 9.53], "O24": [2.4, 9.28, 2.82], "O25": [9.18, 7.48, 5.7], "O27": [-0.15, 4.76, 0.93], "O30": [2.42, 8.06, 5.72], "O33": [9.03, 10.0, 0.93], "O35": [10.38, 4.29, 9.03], "O36": [7.32, 8.39, 3.84], "O37": [5.58, 8.82, 1.63], "O40": [2.67, 3.83, 8.87], "O42": [3.56, 8.82, 7.82], "O44": [3.43, 0.4, 5.06], "O53": [4.67, 8.31, 4.4], "O54": [-0.57, 8.38, 2.8], "O58": [9.41, 0.3, 3.66], "Sc66": [1.71, 8.32, 9.32], "Sc69": [4.38, 7.66, 6.42], "Sc74": [2.6, 7.45, 3.85], "Sc78": [3.8, 4.56, 2.23], "Sc79": [9.63, 6.86, 3.94], "Sc80": [8.06, 8.52, 1.93], "Sc84": [4.21, 7.59, 0.44], "Sc88": [9.93, 0.88, 5.47], "Sc91": [9.0, 1.22, 1.88], "Sc95": [1.33, 5.57, -0.41], "Sc99": [2.17, 10.01, 6.36], "Sc104": [0.39, 10.03, 3.26], "Cl105": [2.01, 6.88, 1.57]}}, {"charge": "0", "unpaired_electrons": 1, "carriers": "some trapped elsewhere in the film", "lowest_of_the_charges_tried_at_fermi_levels": "above 4.84 eV and below 5.05 eV", "formation_energy_in_hse06_ev": 4.58, "formation_energy_in_r2scan_ev": 4.4, "bonds_of_the_added_Cl": "Sc at 2.39, Sc at 2.45, Sc at 2.55, Sc at 3.10 Å", "atoms_with_most_spin": [{"atom": "Sc84", "spin": 0.22, "from_the_added_atom_angstrom": 2.5, "bonds": "O at 2.02, O at 2.08, O at 2.10, O at 2.27, O at 2.33, Cl at 2.55 Å"}, {"atom": "Sc74", "spin": 0.22, "from_the_added_atom_angstrom": 2.4, "bonds": "O at 2.01, O at 2.05, O at 2.12, O at 2.15, Cl at 2.39, O at 2.60 Å"}, {"atom": "Sc87", "spin": 0.15, "from_the_added_atom_angstrom": 4.3, "bonds": "O at 2.10, O at 2.14, O at 2.16, O at 2.17, O at 2.23, O at 2.45, O at 2.50 Å"}], "unpaired_electrons_tried_in_either_method": [1], "starts": {"HSE06": 3, "r²SCAN": 15}, "largest_force_ev_per_angstrom": 0.012, "relaxed_positions_of_atoms_that_moved_over_0.15_angstrom": {"O1": [7.38, 3.17, 3.21], "O6": [10.77, 7.19, -0.95], "O9": [0.93, 6.27, 4.41], "O14": [2.56, 4.25, 0.6], "O16": [8.82, 2.5, 5.81], "O17": [1.46, 1.11, 2.53], "O19": [3.47, 9.13, 10.72], "O22": [2.68, 6.51, 9.83], "O23": [5.26, 3.86, 9.53], "O24": [2.33, 9.35, 2.82], "O27": [-0.13, 4.75, 0.89], "O30": [2.46, 8.08, 5.65], "O33": [9.06, 10.0, 0.91], "O35": [10.39, 4.28, 8.99], "O36": [7.44, 8.28, 3.91], "O40": [2.67, 3.84, 8.87], "O42": [3.53, 8.82, 7.83], "O44": [3.41, 0.41, 5.03], "O53": [4.85, 8.46, 4.55], "O54": [-0.58, 8.39, 2.79], "O58": [9.38, 0.33, 3.62], "Sc66": [1.73, 8.3, 9.3], "Sc67": [9.6, 8.91, -0.66], "Sc68": [0.43, 4.09, 4.42], "Sc69": [4.37, 7.67, 6.42], "Sc74": [2.59, 7.46, 3.75], "Sc78": [3.83, 4.55, 2.24], "Sc80": [8.03, 8.54, 1.89], "Sc82": [9.85, 3.4, 7.22], "Sc84": [4.19, 7.58, 0.54], "Sc87": [5.81, 6.98, 3.3], "Sc88": [9.88, 0.87, 5.43], "Sc91": [9.01, 1.22, 1.83], "Sc94": [9.5, 6.09, 8.55], "Sc95": [1.35, 5.56, -0.45], "Sc104": [0.36, 10.04, 3.22], "Cl105": [1.94, 6.89, 1.52]}}, {"charge": "−1", "unpaired_electrons": 0, "carriers": "on or beside the defect", "lowest_of_the_charges_tried_at_fermi_levels": "above 5.05 eV", "formation_energy_in_hse06_ev": 9.63, "formation_energy_in_r2scan_ev": 8.59, "correction_included_in_hse06_ev": 0.01, "bonds_of_the_added_Cl": "Sc at 2.38, Sc at 2.44, Sc at 2.54, Sc at 3.14 Å", "other_minima": [{"uncorrected_energy_over_this_in_hse06_ev": 0.08, "unpaired_electrons": 2, "carriers": "some trapped elsewhere in the film"}, {"uncorrected_energy_over_this_in_hse06_ev": 0.25, "unpaired_electrons": 2, "carriers": "some trapped elsewhere in the film"}], "unpaired_electrons_tried_in_either_method": [0, 2], "starts": {"HSE06": 3, "r²SCAN": 26}, "largest_force_ev_per_angstrom": 0.014, "relaxed_positions_of_atoms_that_moved_over_0.15_angstrom": {"O1": [7.37, 3.18, 3.22], "O6": [10.76, 7.18, -0.96], "O9": [0.91, 6.25, 4.41], "O14": [2.57, 4.26, 0.61], "O15": [3.92, 5.91, 3.93], "O16": [8.8, 2.5, 5.83], "O17": [1.43, 1.14, 2.51], "O19": [3.47, 9.13, 10.74], "O22": [2.68, 6.51, 9.83], "O23": [5.26, 3.87, 9.55], "O24": [2.27, 9.4, 2.8], "O27": [-0.12, 4.75, 0.88], "O30": [2.47, 8.09, 5.65], "O33": [9.13, 9.99, 0.94], "O35": [10.39, 4.28, 8.98], "O36": [7.45, 8.26, 3.93], "O40": [2.68, 3.84, 8.87], "O42": [3.52, 8.82, 7.86], "O53": [4.9, 8.52, 4.65], "O54": [-0.59, 8.38, 2.82], "O58": [9.35, 0.35, 3.63], "Sc67": [9.61, 8.9, -0.66], "Sc68": [0.44, 4.1, 4.41], "Sc69": [4.38, 7.67, 6.45], "Sc74": [2.61, 7.5, 3.71], "Sc78": [3.85, 4.54, 2.25], "Sc80": [8.03, 8.53, 1.91], "Sc82": [9.85, 3.4, 7.22], "Sc84": [4.19, 7.59, 0.62], "Sc87": [5.72, 7.04, 3.29], "Sc88": [9.87, 0.87, 5.44], "Sc91": [9.03, 1.22, 1.82], "Sc94": [9.51, 6.09, 8.54], "Sc95": [1.35, 5.56, -0.45], "Sc104": [0.33, 10.05, 3.2], "Cl105": [1.91, 6.9, 1.52]}}]}